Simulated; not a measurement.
{"formula": "BaFeI4", "space_group": "I4_122", "property": "Bader charges", "method": {"name": "r²SCAN+U+rVV10 (U = 2.5 eV on Fe), with Bader's analysis of the density", "program": "our DFT code", "known_error": "In our tests on over 100 crystals, our DFT code's and VASP's mean charges of an element differed by 0.01 e in the median, and by about 0.3 e at most, in perchlorates, where our DFT code's match a calculation with all the electrons."}, "notes": ["A Bader charge is not an oxidation state: in a salt it's usually smaller, and in an alloy it also counts how the atoms share the space.", "Our own script averages the atoms' charges, and gives any maximum of the density on a bond between two like atoms of a non-metal or metalloid to those atoms.", "The values leave out spin–orbit coupling.", "The remaining notes are on the crystal's structure and ground state.", "In our tests on five chlorides and bromides, the gap in r²SCAN with a U was up to 1.5 eV too narrow.", "r²SCAN+U+rVV10 can choose the wrong magnetic order, or give one to a crystal that really has none.", "With a U, an order of the d orbitals can distort a crystal far more than it really does."], "structure": {"cell": {"a": 10.909, "c": 9.339}, "sites": [["Ba", "4a", 0, 0, 0], ["Fe", "4b", 0, 0, 0.5], ["I", "16g", 0.0045, 0.1862, 0.3194]], "relaxed_in": "r²SCAN+U+rVV10 (U = 2.5 eV on Fe)", "starting_structure": "a guess, made by putting other elements into a known structure and scaling its cell"}, "values": {"mean_charges_e": {"Ba": 1.53, "Fe": 1.05, "I": -0.64}, "mean_basin_volumes_Å3": {"Ba": 28.7, "Fe": 15.8, "I": 53.9}}, "ground_state": {"method": "r²SCAN+U+rVV10", "program": "our DFT code", "energy_above_hull_meV_per_atom": 82, "magnetic_order": "antiferromagnetic"}, "notes_on_the_results": {"notes": ["The basins leave out 6% of the cell, where the density is under 0.001 electrons per bohr³.", "The remaining notes are on the crystal's structure and ground state.", "The crystal's structure is within 0.1 Å of space group I4_1/amd.", "The crystal's relaxation began in space group I4_1/amd with 12 atoms in the primitive cell, and didn't keep that symmetry."]}, "run_times": {"this_property": ["Our DFT code, r²SCAN+U+rVV10 single point with Bader charges (12 atoms, 4×4×4 k-mesh, spin-polarised): 2.0 min on 16 vCPUs (Intel Xeon)."]}}